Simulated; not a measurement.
{"formula": "In3AlAs4", "space_group": "P-43m", "property": "point defect", "of": {"defect": "In on Al's site"}, "method": {"name": "HSE06 supercell at one k-point, with the atoms relaxed from where r²SCAN+rVV10 left them after a search in PBEsol, and corrected for its size, with r²SCAN+rVV10's changes of energy in a larger supercell of 96 atoms", "program": "VASP 6.6.1, with our DFT code for the band gap and the permittivities, and pydefect 0.10.1 for the correction", "known_error": "This sort of defect wasn't checked systematically, but donors' levels deeper than 0.1 eV were 0.3 eV from measured ones on average, and anion vacancies' 0.5 eV; those tests had no larger supercell and no relaxation in the hybrid."}, "notes": ["Charges from +2 to −2 were calculated, in a supercell of 48 atoms whose images lie 10.3 Å apart. There, at one mean-value k-point, away from Γ, VASP relaxed 14 defect structures with PBEsol, and then, with r²SCAN+rVV10, the best at each charge that the defect held. A relaxation stops, often at its first step in the second functional, once it is predicted to gain under 4 meV more in the first or 8 meV in the second, and that gain is counted. One that runs out of steps may have up to 50 meV left. The size correction (after Kumagai and Oba) uses a static permittivity of 13.6.", "An electron that might trap itself beside it wasn't sought. Only the nearest neighbours are listed, so longer bonds may be left out."], "caution": "The crystal's structure or ground state is in some doubt; see the notes after the results.", "values": {"host_band_gap_eV": 1.03, "stable_charges": [0], "transition_levels": []}, "structure": {"cell": {"a": 5.972}, "sites": [["In", "3c", 0, 0.5, 0.5], ["Al", "1a", 0, 0, 0], ["As", "4e", 0.2391, 0.2391, 0.2391]], "relaxed_in": "r²SCAN+rVV10", "starting_structure": "an ordered model of a disordered alloy, made by putting other elements into a structure from the Materials Project or the Crystallography Open Database and relaxing it with the learned potential PET-OMat"}, "ground_state": {"method": "r²SCAN+rVV10", "program": "our DFT code", "energy_above_hull_meV_per_atom": 8, "magnetic_order": "none"}, "notes_on_the_results": {"notes": ["VASP then relaxed the perfect cell and three of the defect's structures in HSE06, on the same lattice but without dispersion forces. The perfect cell's atoms hardly moved. The valence-band top is the perfect cell's highest level, moved by r²SCAN's step from its k-point to the true top, and the gap of 1.0 eV is HSE06's by our DFT code.", "With r²SCAN+rVV10, VASP also relaxed the states that are stable or nearly so in a larger supercell, of 96 atoms whose images lie 14.6 Å apart, and corrected them likewise. That changed their energies by +0.02 eV at 0. HSE06 wasn't run in that cell, and its energies at those charges are given the same changes.", "The defect is neutral at every Fermi level, with no level found in the gap. No positive state was found to be stable in the gap. No negative state was found to be stable in the gap.", "Counting from the valence-band top, the study from r²SCAN+rVV10's energies, in the same gap, has no level in the gap.", "At a charge of 0, it has 4 As at 2.63 Å, where Al had 4 As at 2.47 Å.", "The defect's own relaxation in HSE06 gained 0.04 eV at +2, 0.00 eV at 0 and 0.00 eV at −2.", "The remaining notes are on the crystal's structure and ground state.", "At its size, the gap in r²SCAN+rVV10 is typically 20 to 40% too narrow, by our tests, and can be under half the real one."]}, "run_times": {"this_property": ["Our DFT code, r²SCAN single point, 2 runs (8 atoms): 5 s (54 k-points) and 7 s (256 k-points) on 4 vCPUs (AMD EPYC).", "Our DFT code, r²SCAN single point with band energies, 3 runs (8 atoms): from 3 s (5×5×5 k-mesh, bands at 4 k-points) to 12 s (108 k-points, bands at 51 k-points) on 4 vCPUs (AMD EPYC), summing to 20 s.", "Our DFT code, HSE06 single point (8 atoms, 5×5×5 k-mesh): 27 s on 16 vCPUs (AMD EPYC).", "Our DFT code, r²SCAN DFPT Γ-point phonons, permittivity and Born charges with their ground state (8 atoms, 256 k-points, 256-point k-mesh for the density and further k-points of its own for the field's response): 51 s on 16 vCPUs (AMD EPYC).", "pydefect, finite-size charge corrections, 17 runs: 1 to 2 s each on 4 vCPUs (AMD EPYC), summing to 32 s.", "Its runs, timed or not, include those on the perfect crystal, and the semilocal search for the defect's structures."]}}